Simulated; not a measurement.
{"formula": "LaAlV2O8", "space_group": "P-3m1", "property": "orbital make-up of the electronic states", "method": {"name": "r²SCAN, with Löwdin's projections of the states", "program": "our DFT code", "known_error": "In our tests on 61 crystals, our DFT code and VASP agreed within 0.05 eV on a centre and 1 point on a share nine times in ten, but another choice of orbitals often changes a share by 10 to 60% of itself, and typically moves a centre by 0.1 eV, or by 0.3 for an early metal's d and 0.7 for a metal's p."}, "notes": ["Our DFT code projects the states on free atoms' orbitals, made orthogonal by Löwdin's method, and our own script averages over energy, so counts and shares are approximate.", "A shell's centre is the mean energy of the middle 80% of its filled states, over all its element's atoms, and its marks are the means around their 10% and 90% points. Its count includes its share of the bonds, so a formally empty shell has one too.", "What a shell has below the lowest energy that is counted, as in the 2s bands of N, O and F, is left out, so its count can be short.", "Energies are from the valence-band top, and states are counted down to −12 eV. A shell may have gaps between its marks, so its centre is a mean and needn't be a level. Weight in a distant band can pull a mark far out, and the centre too.", "The shares of the highest filled and the lowest empty state are means over any states that are degenerate with them. Those within 0.3 eV can differ, since a flatter band nearby can outweigh that state.", "The rest of the states lies in shells that aren't named, such as most elements' outer s, or in no orbital, as between the atoms. Most metals' empty p shells aren't projected on, so their neighbours' counts and shares take in part of that weight.", "The d shell of La is wide enough to take in part of the neighbours' states, so its weight in the filled states can be too high.", "The f shell of La is empty in the free atom, so its count is mixed in from other states, and its weight in the filled states depends much on the projection.", "r²SCAN puts the empty f levels of La too low, so their share of the lowest empty states can be too high.", "The remaining notes are on the crystal's structure and ground state.", "In our tests on thirteen oxides of pentavalent V, the gap in r²SCAN was from 13% narrower than the measured one to 30% wider, and more often wider."], "values": {"filled_shells": {"La 5d": {"electrons_per_atom": 1.0, "centre_eV": -2.8, "lower_mark_eV": -4.4, "upper_mark_eV": -1.2}, "La 4f": {"electrons_per_atom": 0.2, "centre_eV": -1.68, "lower_mark_eV": -3.8, "upper_mark_eV": -0.7}, "Al 3p": {"electrons_per_atom": 0.6, "centre_eV": -4.3, "lower_mark_eV": -5.0, "upper_mark_eV": -2.4}, "V 3d": {"electrons_per_atom": 2.9, "centre_eV": -3.38, "lower_mark_eV": -4.8, "upper_mark_eV": -2.0}, "O 2p": {"electrons_per_atom": 4.8, "centre_eV": -2.41, "lower_mark_eV": -4.5, "upper_mark_eV": -0.8}}, "shares_within_0.3_eV_of_the_valence_band_top_percent": {"O 2p": 98, "V 3d": 1, "the rest": 1}, "shares_within_0.3_eV_of_the_conduction_band_bottom_percent": {"V 3d": 68, "O 2p": 24, "La 4f": 3, "La 5d": 2, "Al 3p": 1, "the rest": 3}, "shares_of_the_highest_filled_state_percent": {"O 2p": 99, "the rest": 1}, "shares_of_the_lowest_empty_state_percent": {"V 3d": 69, "O 2p": 22, "La 4f": 2, "La 5d": 1, "the rest": 5}}, "structure": {"cell": {"a": 5.386, "c": 6.493}, "sites": [["La", "1a", 0, 0, 0], ["Al", "1b", 0, 0, 0.5], ["V", "2d", "1/3", "2/3", 0.2443], ["O", "2d", "1/3", "2/3", 0.9888], ["O", "6i", 0.1566, 0.8434, 0.3179]], "relaxed_in": "r²SCAN", "starting_structure": "a calculated one from the Alexandria database"}, "ground_state": {"method": "r²SCAN", "program": "our DFT code", "energy_above_hull_meV_per_atom": 39, "magnetic_order": "none"}, "run_times": {"this_property": ["Our DFT code, r²SCAN single point with density of states (12 atoms, 144 k-points, 1,296-point k-mesh for the density of states): 11 s on 16 vCPUs (AMD EPYC)."]}}